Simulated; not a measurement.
{"title": "Selective deposition: MoO₂Cl₂ [dichlorodioxomolybdenum] on a layer of the inhibitor Hacac [acetylacetone (enol)] on bare Cu(111)", "layer": {"each_molecule_binds_by": "Hacac → C₅H₇O₂* + ½ H₂", "molecules_in_the_full_cell": 4, "molecules_per_nm2": 2.7, "note": "The layer is taken as given here, whether or not it would form and last at a process's temperature."}, "notation": "A star marks what is bound to the surface, and an inhibitor's group is written as its formula in square brackets.", "series": [{"series": "Selective deposition: MoO₂Cl₂ [dichlorodioxomolybdenum] on a layer of Hacac [acetylacetone (enol)] on each surface", "what_changes": "the surface"}, {"series": "Selective deposition: each precursor on a layer of Hacac [acetylacetone (enol)] on bare Cu(111)", "what_changes": "the precursor"}, {"series": "Selective deposition: MoO₂Cl₂ [dichlorodioxomolybdenum] on a layer of each inhibitor on bare Cu(111)", "what_changes": "the inhibitor"}], "method": {"slab": "The slab was cut from the bulk crystal, with 4 atomic layers. The lowest 2 are held at the bulk's places. Its pattern was then repeated in a wider cell. Learned potentials proposed the layer's packing. For this record DFT relaxed all but the 54 held atoms of the slab's 164 (Cu₁₀₈C₂₀H₂₈O₈), in a periodic cell of 13.08 by 13.08 Å at 120° (1.48 nm²) that is 27.5 Å high. Those atoms and that height are the full layer's.", "dft": "Plane-wave PAW DFT, with a cutoff of 540 eV (around which the plane waves fade out), a 2×2 mesh of k-points shifted from Γ by 0.5 and 0.5 of a step, Gaussian smearing of 0.2 eV and a dipole correction. Each gas is one molecule in a box, at the same cutoff. Structures were converged on r²SCAN+rVV10's own forces, to 0.05 eV/Å, or at worst 0.1, unless a doubt says otherwise, by our optimiser, in which a learned potential only chooses the next point. Each energy is then a single point with a search for lower electronic states, magnetic ones included. The values in optB88-vdW and rev-vdW-DF2 are such single points on r²SCAN+rVV10's structures, and not those methods' own minima or saddles.", "search": "The structures were proposed by the potential PET-MAD (PET-MAD-S 1.6, learned from r²SCAN without spin), with D3(BJ) added. For binding, the whole precursor was dropped on the layer from up to 32 starts, and the lowest were briefly annealed with the layer. A reaction's own start counts as bound too, unless the potential's way in to it has a hump that would hinder it. A lower start behind such a hump is noted, or listed as a reaction if it binds by over 1.8 eV. Each search's energies count from the lowest, in DFT, of a few forms of the layer alone, among them any lower one that it had itself made. These reactions were searched, unless a note says otherwise: the sort that is fastest on the clean face and up to two others, at the roomiest places that the layer leaves, and the likeliest of a few sorts of attack on the inhibitor. For each, the precursor was lowered into the layer from up to 32 starts, held with its bonds half made, and annealed. The lowest structures were climbed to saddles, or scanned along those bonds. Where the top was low, the precursor was also drawn back out by stages, to look for a higher point on its way in. DFT then converged the best path's top and its products, but didn't follow the path between them. A saddle has a negative curvature in DFT along the reacting bonds, and may have soft unstable motions besides. Where none was reached, the top is a structure that springs held, without the springs' energy, which can lie above or below the true saddle. Where the way in has a top too, the values are for the one whose free energy at 500 K is estimated to be higher, and each rate takes whichever is higher by its own method and temperature. A second learned potential also annealed some of the best structures, and its structure is used where DFT found that clearly lower. A lower pose or path, or another reaction altogether, may exist.", "states": "All of these are r²SCAN+rVV10's, unless a key names another method. An atom's number is its place in the cell, and a bonded neighbour is any atom within about 1.3 times the sum of the covalent radii, which at a saddle can be a mere contact. Energies count from the surface before the step, with any arriving gas far away. The dipole is the whole cell's, and is positive where its positive end is on top. The room above a site is the mean distance to the inhibitors' nearest heavy atom from points 1.5, 3 and 4.5 Å above it, each counted up to 6 Å. Positions are those of the precursor and the atoms that hold it, with the vacuum along +z.", "rates": "Rates are by transition-state theory, from each named method's energies on r²SCAN+rVV10's structures, with a value for each temperature. The spread is the range of the methods' logarithms. rev-vdW-DF2 and optB88-vdW are close kin, so their agreement shows little. Gases are ideal, with their translation, rigid rotation, symmetry number and spin. Vibrations from the clean face are r²SCAN+rVV10's harmonic ones for the same sort of state without the inhibitor, so they leave out any entropy that crowding takes. Estimated vibrations come from a rule of ours, which turns a gas's rigid motions into soft vibrations and is fitted to calculated ones, so their prefactors are only typical ones. On 919 calculated states, most of them outside that fit, it misses the free energy's thermal part by 12% on average (about 13-fold in a rate at 280 °C), and by far more with bulky ligands, so it's shifted to match a like calculated state where there is one. Every site is taken to cover 0.2 nm², to match the calculated one, to ignore its neighbours and to trap each molecule that strikes it while it's empty. Desorption follows from that by detailed balance. “At once” marks a constant over kT/h, about 10¹³ s⁻¹, where this theory fails and no spread is given. A reaction's rate is how fast an unreacted site is converted for good, if that were its only reaction. A product can fall back until its by-product leaves, or until a further step uses it up, which is assumed to take a second. Only the time that a site spends unreacted is counted, so a rate can exceed that step's. A reaction with no barrier, whose product lies below the bound molecule, is taken straight from the gas, with no wait as that molecule, so its rate is an upper limit. The rate includes the wait for a molecule, so it can't exceed the collisions, and methods that all reach that limit may still differ on the barrier. Tunnelling, other conformers and a weakly bound molecule's free gliding are left out, so the spread isn't the whole error. These are single steps on an ideal face, and not rates of growth. An unbonded top on the way in has a loose molecule's estimate, plus 0.14 eV at 500 K, which is the mean excess of six such tops' own vibrations on oxides."}, "known_errors": ["This method's transition states missed our check against measurements: r²SCAN+rVV10 put 18 of 19, mostly of small molecules on silicon and metals, lower against the gas than experiments do, and was off by 0.38 eV on average (76% of their mean size, or 3.7 decades in a rate at 250 °C), and rev-vdW-DF2 by 0.30 eV (59%). A second check judged r²SCAN+rVV10's mean errors by pass marks that we fixed beforehand. Its measurements are mostly of small molecules, and its desorptions mostly of weakly bound ones, near 200 K. The 55 free-energy barriers to desorption from metals were 22% off, mostly too high, which passes, but is no better than guessing one value for all (rev-vdW-DF2 was 30% off, mostly too low, and misses). Without Au and Ag r²SCAN+rVV10's error is 32%, which would miss. The 31 on bare oxides and graphite were 18% off, which passes (rev-vdW-DF2 was 29% off, and misses). The 20 prefactors of desorption were 1.5 decades off, mostly too high, which only just passes, but is no better than guessing one value for all. The 16 free-energy barriers to a first reaction on metals were 26% off, mostly too low, which misses (rev-vdW-DF2 was 26% off, mostly too low, and misses). The 14 free-energy barriers to a layer's decomposition on metals were 51% off, mostly too high, which misses, and is no better than guessing one value for all (rev-vdW-DF2 was 50% off, and misses). The worst was four times too high, in a perfect layer that left its fragments no free site, and 3 more layers gave no value. The 10 chances that a precursor reacts at a collision were 4.2 decades off, too high in 8, which misses, and is no better than guessing one value for all (rev-vdW-DF2 was 4.0 decades off, too high in 8, and misses). About half of those references are our estimates from the dose that saturates a face, whereas the calculation is for its best site. The 12 chances that H₂ or CH₄ reacts at a collision with a metal were 1.6 decades off, too high in 12, which passes (rev-vdW-DF2 was 1.0 decades off, too high in 10, and passes). The 43 full layers' densities were 27% off, which misses. On metals the outcome was right for 42 of 43 molecules that react on heating, and 18 of 27 that leave whole, which misses. Another 5 of its slowest cases hadn't ended. No rate was checked for a precursor of Mo, Ru or Hf, on a native oxide, or for any precursor on a layer.", "The layer is one packing in a small periodic cell, on an ideal slab, and a missing molecule repeats in every cell. A real layer has a range of gaps, and boundaries and dirt, and can spread aside to make room. A co-reactant can also change it, as by hydrolysing a silane's remaining ligands. So these numbers don't say whether a real film grows. No barrier in a layer has been checked against a measurement.", "Forty cases on layers were searched again, from another seed and with twice the effort. In r²SCAN+rVV10, 76 bound states moved by 0.06 eV on average (5% of the binding), and three were lower by 0.2 to 0.9 eV. 126 reactions' tops moved by 0.15 eV (13% of their mean distance from the gas's level): 12 were lower by 0.2 to 1.3 eV, and 14 higher by 0.2 to 1.0. So the fastest rate at 250 °C moved over a hundredfold on 17 of 75 faces. Both searches share their potentials and their rules for sites, and can miss the same path.", "Outside the rates, energies are electronic ones, extrapolated to no smearing, with no zero-point, thermal or entropy terms and no spin–orbit coupling. They hold for this slab and coverage, and the slab's size wasn't varied for this case.", "These are calculated steps on ideal slabs, and no forecast of whether or where a film grows, even where the methods agree. A rule that we built on such steps called 22 of 50 published cases of selective deposition rightly (44%), where always saying “no selectivity” gets 25."], "on_the_full_layer": {"the_layer_alone": {"room_above_the_roomiest_site_Å": 2.5, "work_function_eV": 3.07, "dipole_e_Å": 1.56}, "binding": {"doubts": ["Some of these results are doubtful; see the notes after them."], "value": {"quantity": "adsorption energy of the whole precursor, which is negative where it binds", "eV": {"r²SCAN+rVV10": -0.73, "optB88-vdW": -0.72, "rev-vdW-DF2": -0.56}, "agreement": "The slab's 3 methods with dispersion agree on the sign, and span 0.17 eV, or 23% of r²SCAN+rVV10's value."}, "held_by": "the charge that it has traded with the surface, with no bond or hydrogen bond, going by distances", "shortest_distances_Å": {"its Mo to an inhibitor's C": 3.46}, "height_of_its_Mo_above_the_undisturbed_layer's_highest_heavy_atom_Å": 2.6, "bader_charge_of_the_bound_molecule_e": -0.46, "notes_on_the_results": {"doubts": ["The bound precursor is partly or wholly an ion, with no bond to the face or the layer. Such ions repel, so this binding holds only for about one to a cell, and doesn't show that they would fill the sites. No hybrid checked that transfer of charge, which semilocal functionals tend to overstate."]}}, "reactions": [{"sort": "a reaction in which its Mo–Cl bond parts", "equation": "MoO₂Cl₂ → MoO₂Cl* + Cl*"}, {"sort": "scission of its Mo–Cl bond", "equation": "MoO₂Cl₂ → MoO₂Cl* + Cl*"}, {"sort": "an attack at the O that anchors the inhibitor, with a ligand going to the face's Cu", "equation": "[C₅H₇O₂]* + MoO₂Cl₂ → Cl* + [C₅H₇O₂]MoO₂Cl*", "outcome": "No barrier to the change of bonds was calculated, since in the learned potential this path's top lay over 0.4 eV under the gas, and the precursor didn't stay whole at its start.", "values": [{"quantity": "reaction energy with all the products on the surface, from the layer and the gas apart", "eV": {"r²SCAN+rVV10": -1.41, "optB88-vdW": -0.99, "rev-vdW-DF2": -0.84}, "agreement": "The slab's 3 methods with dispersion agree on the sign, and span 0.57 eV, or 40% of r²SCAN+rVV10's value."}], "states": [{"state": "the products on the surface", "energy_eV": -1.41, "lengths_Å": {"Mo165–O139": 2.05, "Mo165–Cl168": 3.42, "Cl168–Cu96": 2.55, "O139–Cu96": 2.92}, "height_of_its_Mo_above_the_undisturbed_layer's_highest_heavy_atom_Å": 0.2, "bonded_neighbours_Å": {"Cu96": "9 Cu at 2.45 to 2.54, Cl168 2.55", "O139": "C138 1.39, Mo165 2.05, Cu91 2.07", "Mo165": "O166 1.70, O167 1.71, O139 2.05, C138 2.12, Cl169 2.44", "Cl168": "Cu100 2.31, Cu101 2.36, Cu96 2.55"}, "bader_charges_e": {"Cu96": 0.14, "O139": -1.15, "Mo165": 2.31, "Cl168": -0.57}, "work_function_eV": 3.94, "dipole_e_Å": 0.83}]}], "rates": {"celsius": [250, 400, 550], "gas_pressure_Pa": 10, "log10_collisions_with_a_site_per_second": [4.2, 4.2, 4.1], "the_whole_molecule": {"vibrations": "estimated", "entropy_of_adsorption_J_per_mol_K_at_400_C_and_1_bar": -163, "desorption": {"log10_prefactor_per_second_at_400_C": 16.4, "arrhenius_activation_energy_eV_at_400_C": {"r²SCAN+rVV10": 0.59, "optB88-vdW": 0.58}, "log10_rate_constant_per_second": {"r²SCAN+rVV10": [10.8, 12.0, 12.8], "rev-vdW-DF2": [12.4, "at once", "at once"], "optB88-vdW": [10.9, 12.1, 12.9], "spread": [1.6, null, null]}}, "log10_share_of_sites_taken_if_it_did_not_react": {"r²SCAN+rVV10": [-6.5, -7.9, -8.7], "rev-vdW-DF2": [-8.2, -9.2, -9.8], "optB88-vdW": [-6.6, -8.0, -8.8], "spread": [1.7, 1.3, 1.1]}}, "reactions": [{"equation": "MoO₂Cl₂ → MoO₂Cl* + Cl*"}, {"equation": "MoO₂Cl₂ → MoO₂Cl* + Cl*"}, {"equation": "[C₅H₇O₂]* + MoO₂Cl₂ → Cl* + [C₅H₇O₂]MoO₂Cl*, where the inhibitor's group is in square brackets", "note": "No barrier was found on the path to its product. By r²SCAN+rVV10 at 250 °C its product mostly falls back, so its rate rests on the assumed further step, and would be higher if that is quicker.", "vibrations": "estimated", "log10_rate_per_site_per_second_if_it_were_the_only_reaction": {"r²SCAN+rVV10": [-0.1, -3.0, -4.7], "rev-vdW-DF2": [-5.5, -7.2, -8.2], "optB88-vdW": [-4.1, -6.1, -7.3], "spread": [5.4, 4.2, 3.5]}}]}}, "on_the_layer_with_one_molecule_missing": {"the_layer_alone": {"room_above_the_roomiest_site_Å": 4.1, "work_function_eV": 3.22, "dipole_e_Å": 1.43}, "binding": {"value": {"quantity": "adsorption energy of the whole precursor, which is negative where it binds", "eV": {"r²SCAN+rVV10": -1.96, "optB88-vdW": -1.5, "rev-vdW-DF2": -1.35}, "agreement": "The slab's 3 methods with dispersion agree on the sign, and span 0.61 eV, or 31% of r²SCAN+rVV10's value."}, "held_by": "bonding of its Mo to the face's Cu, bonding of its Cl to the face's Cu and bonding of its O to the face's Cu", "shortest_distances_Å": {"its O to the face's Cu": 2.03, "its Cl to the face's Cu": 2.35, "its Mo to the face's Cu": 2.59}, "height_of_its_Mo_above_the_undisturbed_layer's_highest_heavy_atom_Å": -1.2, "bader_charge_of_the_bound_molecule_e": -0.99}, "reactions": [{"sort": "a reaction in which its Mo–Cl bond parts", "equation": "MoO₂Cl₂ → MoO₂Cl* + Cl*"}, {"sort": "the reaction of a pose as DFT relaxed it", "equation": "MoO₂Cl₂ → its products* (Mo–Cl parted)", "outcome": "A pose that the learned potential had reached from the gas, with springs keeping the precursor whole, reacted as DFT relaxed it. No barrier before that pose was searched for.", "values": [{"quantity": "reaction energy with all the products on the surface, from the layer and the gas apart", "eV": {"r²SCAN+rVV10": -2.35, "optB88-vdW": -1.75, "rev-vdW-DF2": -1.64}, "agreement": "The slab's 3 methods with dispersion agree on the sign, and span 0.71 eV, or 30% of r²SCAN+rVV10's value."}], "states": [{"state": "the products on the surface", "energy_eV": -2.35, "height_of_its_Mo_above_the_undisturbed_layer's_highest_heavy_atom_Å": -1.4, "bonded_neighbours_Å": {"Mo151": "O152 1.74, O153 1.74, Cl154 2.29, Cu105 2.48, Cu101 2.69, Cu104 2.72"}, "bader_charges_e": {"Mo151": 1.9}, "work_function_eV": 3.65, "dipole_e_Å": 1.07}], "positions_Å": {"the products on the surface": "Cu85 2.91 5.01 12.16; Cu88 5.04 3.71 12.14; Cu101 0.73 8.85 12.21; Cu104 0.76 6.26 12.22; Cu105 2.93 7.58 12.11; Cu107 5.07 6.30 12.19; Mo151 1.83 7.61 14.33; O152 0.74 8.96 14.32; O153 0.94 6.11 14.34; Cl154 3.42 7.83 15.97; Cl155 4.45 4.88 14.09"}}], "not_searched": ["No further reaction was searched, since in the learned potential the precursor reacts freely with the face itself."], "rates": {"celsius": [250, 400, 550], "gas_pressure_Pa": 10, "log10_collisions_with_a_site_per_second": [4.2, 4.2, 4.1], "the_whole_molecule": {"vibrations": "estimated", "entropy_of_adsorption_J_per_mol_K_at_400_C_and_1_bar": -182, "desorption": {"log10_prefactor_per_second_at_400_C": 17.4, "arrhenius_activation_energy_eV_at_400_C": {"r²SCAN+rVV10": 1.89, "rev-vdW-DF2": 1.28, "optB88-vdW": 1.43}, "log10_rate_constant_per_second": {"r²SCAN+rVV10": [-0.8, 3.3, 5.9], "rev-vdW-DF2": [5.1, 7.8, 9.6], "optB88-vdW": [3.7, 6.7, 8.7], "spread": [5.9, 4.5, 3.7]}}, "log10_share_of_sites_taken_if_it_did_not_react": {"r²SCAN+rVV10": [0.0, -0.1, -1.8], "rev-vdW-DF2": [-0.9, -3.7, -5.5], "optB88-vdW": [-0.1, -2.6, -4.6], "spread": [0.9, 3.6, 3.7]}}, "reactions": [{"equation": "MoO₂Cl₂ → MoO₂Cl* + Cl*"}, {"equation": "MoO₂Cl₂ → its products* (Mo–Cl parted)", "note": "No barrier was found on the path to its product. By r²SCAN+rVV10 at 550 °C its product mostly falls back, so its rate rests on the assumed further step, and would be higher if that is quicker.", "vibrations": "estimated", "log10_rate_of_first_reaching_its_product_per_site_per_second": {"r²SCAN+rVV10": [4.2, 4.2, 4.1], "rev-vdW-DF2": [4.2, 4.2, 4.1], "optB88-vdW": [4.2, 4.2, 4.1], "spread": [0.0, 0.0, 0.0]}, "log10_rate_per_site_per_second_if_it_were_the_only_reaction": {"r²SCAN+rVV10": [4.2, 3.8, 1.1], "rev-vdW-DF2": [2.1, -1.2, -3.3], "optB88-vdW": [3.2, -0.4, -2.6], "spread": [2.1, 5.0, 4.4]}}]}}, "run_times": ["annealing of the layer with the learned potential PET-MAD and D3(BJ), 2 runs (150 to 164 atoms): 570 to 746 s each on 16 vCPUs (AMD EPYC).", "search for the precursor's poses on the layer with the learned potential PET-MAD and D3(BJ), 2 runs (155 to 169 atoms): 796 to 948 s each on 16 vCPUs (AMD EPYC, Intel Xeon).", "search for the precursor's reaction in the layer with the learned potential PET-MAD and D3(BJ), 4 runs (155 to 169 atoms): 1,947 to 3,943 s each on 16 vCPUs (AMD EPYC, Intel Xeon).", "r²SCAN+rVV10 relaxation of a molecule in the DFT code, with the learned potential PET-MAD choosing the steps (5 atoms): 22 s on 8 vCPUs (AMD EPYC).", "r²SCAN+rVV10 single point of a molecule in the DFT code, with a search for lower electronic states (5 atoms): 33 s on 8 vCPUs (AMD EPYC).", "r²SCAN+rVV10 relaxation, with the learned potential PET-MAD choosing the steps, 15 runs (150 to 169 atoms): 105 to 969 s each on 16 vCPUs (AMD EPYC, Intel Xeon).", "anneals by molecular dynamics, and relaxations with a learned potential, and not DFT, 8 runs (155 to 169 atoms): 73 to 176 s each on one shared H100.", "r²SCAN+rVV10 single point, with a search for lower electronic states, 13 runs (150 to 169 atoms): 1,231 to 11,047 s each on 16 vCPUs (AMD EPYC, Intel Xeon).", "r²SCAN+rVV10 relaxation, with the learned potential PET-MAD choosing the steps (169 atoms): 581 s on 32 vCPUs (AMD EPYC).", "r²SCAN+rVV10 single point, with a search for lower electronic states, 4 runs (169 atoms): 672 to 2,077 s each on 32 vCPUs (AMD EPYC, Intel Xeon).", "r²SCAN+rVV10 search for a saddle in the DFT code, with the learned potential PET-MAD choosing the steps, 5 runs (155 to 169 atoms): 1,341 to 22,531 s each on 16 vCPUs (AMD EPYC, Intel Xeon).", "r²SCAN+rVV10 held relaxation, with the learned potential PET-MAD choosing the steps, 2 runs (169 atoms): 230 to 493 s each on 16 vCPUs (AMD EPYC, Intel Xeon).", "r²SCAN+rVV10 held relaxation, with the learned potential PET-MAD choosing the steps, 2 runs (169 atoms): 703 to 797 s each on 32 vCPUs (AMD EPYC).", "a run of the DFT code that needed more memory, 2 runs (169 atoms): 1,472 to 3,135 s each on 16 vCPUs (AMD EPYC, Intel Xeon).", "rev-vdW-DF2 single point, with a search for lower electronic states, 11 runs (150 to 169 atoms): 577 to 2,389 s each on 16 vCPUs (AMD EPYC, Intel Xeon).", "optB88-vdW single point, with a search for lower electronic states, 10 runs (150 to 169 atoms): 563 to 2,934 s each on 16 vCPUs (AMD EPYC, Intel Xeon).", "rev-vdW-DF2 single point of a molecule in the DFT code, with a search for lower electronic states (5 atoms): 16 s on 8 vCPUs (AMD EPYC).", "optB88-vdW single point of a molecule in the DFT code, with a search for lower electronic states (5 atoms): 15 s on 8 vCPUs (AMD EPYC).", "rev-vdW-DF2 single point, with a search for lower electronic states, 3 runs (169 atoms): 433 to 1,323 s each on 32 vCPUs (AMD EPYC, Intel Xeon).", "optB88-vdW single point, with a search for lower electronic states, 4 runs (169 atoms): 526 to 861 s each on 32 vCPUs (AMD EPYC, Intel Xeon)."]}